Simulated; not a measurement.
{"formula": "SrY3Ir8", "space_group": "R3m", "property": "electric field gradients and quadrupole couplings", "method": {"name": "r²SCAN", "program": "dft", "known_error": "These runs use's own PAW data, which differ from the ground state's."}, "notes": ["The gradients are for atoms at rest. Vzz is the tensor's principal value of largest size. A coupling is the size of eQVzz/h, for the isotope's tabulated quadrupole moment Q (Stone, IAEA, INDC(NDS)-0833, 2021). A site's number counts its element's sites in the structure's order.", "Spin–orbit coupling is left out, which can move the gradients at and beside Ir. In our tests it moved some heavy elements' by next to nothing, and Bi's in Bi₂Se₃ by over half."], "caution": "Some of these results are doubtful; see the notes after them.", "values": {"sites": {"Sr": {"Vzz_1e21_V_per_m2": -0.2, "asymmetry": 0.0, "isotope": "87Sr", "quadrupole_coupling_size_MHz": 1.47, "highest_NQR_line_MHz": 0.245}, "Y1": {"Vzz_1e21_V_per_m2": 1.26, "asymmetry": 0.0}, "Y2": {"Vzz_1e21_V_per_m2": -0.15, "asymmetry": 0.0}, "Y3": {"Vzz_1e21_V_per_m2": -1.17, "asymmetry": 0.0}, "Ir1": {"Vzz_1e21_V_per_m2": -22.8, "asymmetry": 0.0, "Vzz_axis": "along c", "isotope": "191Ir", "quadrupole_coupling_size_MHz": 450, "highest_NQR_line_MHz": 225}, "Ir2": {"Vzz_1e21_V_per_m2": -21.7, "asymmetry": 0.0, "Vzz_axis": "along c", "isotope": "191Ir", "quadrupole_coupling_size_MHz": 429, "highest_NQR_line_MHz": 214}, "Ir3": {"Vzz_1e21_V_per_m2": -22.1, "asymmetry": 0.04, "Vzz_axis": "at 36° to its shortest bond (to Ir)", "isotope": "191Ir", "quadrupole_coupling_size_MHz": 436, "highest_NQR_line_MHz": 218}, "Ir4": {"Vzz_1e21_V_per_m2": -21.7, "asymmetry": 0.04, "Vzz_axis": "at 34° to its shortest bond (to Ir)", "isotope": "191Ir", "quadrupole_coupling_size_MHz": 429, "highest_NQR_line_MHz": 214}}}, "structure": {"cell": {"a": 5.357, "c": 26.255}, "sites": [["Sr", "3a", 0, 0, 0], ["Y", "3a", 0, 0, 0.1244], ["Y", "3a", 0, 0, 0.5007], ["Y", "3a", 0, 0, 0.6264], ["Ir", "3a", 0, 0, 0.3129], ["Ir", "3a", 0, 0, 0.813], ["Ir", "9b", 0.1657, 0.8343, 0.3979], ["Ir", "9b", 0.1679, 0.8321, 0.8947]], "relaxed_in": "r²SCAN", "starting_structure": "a guess, made by putting other elements into a known structure and scaling its cell"}, "ground_state": {"method": "r²SCAN", "program": "dft", "energy_above_hull_meV_per_atom": 17, "magnetic_order": "none"}, "notes_on_the_results": {"notes": ["By Löwdin's projections in the DFT code, Ir1's d orbitals hold 8.02 electrons, and dxy + dx²−y² − (dxz + dyz)/2 − dz² is +0.29, with z along the axis of Vzz; Ir3's d orbitals hold 8.00 electrons, and dxy + dx²−y² − (dxz + dyz)/2 − dz² is +0.29, with z along the axis of Vzz; Ir4's d orbitals hold 7.99 electrons, and dxy + dx²−y² − (dxz + dyz)/2 − dz² is +0.27, with z along the axis of Vzz. These counts move charge from anions to cations, so they compare only between sites with like neighbours, and to about 0.03 electron. A positive imbalance makes Vzz more positive, but uneven p orbitals, which aren't counted, often outweigh it.", "The gradient at Ir1, Ir2, Ir3 and Ir4 is less sure than the known error says.", "At Sr, Y1, Y2 and Y3, a coarser mesh of k-points may change the gradient by up to a quarter, or by 0.04 × 10²¹ V/m² where it is small."]}, "run_times": {"this_property": ["r²SCAN single point with electric field gradients (12 atoms, 864 k-points): 2.8 min on 4 vCPUs (Intel Xeon).", "r²SCAN single point with electric field gradients on a coarser k-mesh as a check (12 atoms, 500 k-points): 78 s on 4 vCPUs (Intel Xeon).", "r²SCAN single point (12 atoms, 500 k-points): 61 s on 4 vCPUs (AMD EPYC).", "Together these used 21 vCPU-minutes."]}}